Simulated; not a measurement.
{"formula": "ZrCoNiGa", "space_group": "F-43m", "property": "magnetocrystalline anisotropy and orbital moments", "method": {"name": "r²SCAN with spin–orbit coupling, by second variation with a local stand-in for r²SCAN's exchange–correlation kernel in the spins' response", "program": "dft", "known_error": "We haven't tested its orbital moments against measurements."}, "notes": ["Orbital moments are means over a site's atoms, within atomic spheres, in second variation, and positive where parallel to the atom's spin.", "The finest k-mesh has 729 points, with 44 empty bands and a smearing of 0.1 eV.", "The remaining notes are on the crystal's structure and ground state.", "r²SCAN puts the magnetic metals Cr, Fe and Co too low in energy beside many of their compounds, so one that has been made can seem unstable, most of all where that element is among its competing phases.", "r²SCAN can give a metal moments that are too large, or that the real one lacks, and can choose the wrong order."], "structure": {"cell": {"a": 6.084}, "sites": [["Zr", "4a", 0, 0, 0], ["Co", "4c", 0.25, 0.25, 0.25], ["Ni", "4d", 0.75, 0.75, 0.75], ["Ga", "4b", 0.5, 0.5, 0.5]], "relaxed_in": "r²SCAN", "starting_structure": "a calculated one from the Open Quantum Materials Database"}, "values": {"anisotropy_constant_MJ_per_m3": null, "spin_magnetisation_T": 0.41, "orbital_moments_μB": {"spins along a": {"Zr": -0.005, "Co": 0.048, "Ni": 0.031}}}, "ground_state": {"method": "r²SCAN", "program": "dft", "energy_above_hull_meV_per_atom": 19, "magnetic_order": "ferromagnetic"}, "notes_on_the_results": {"notes": ["Spin–orbit coupling is added to the collinear state by second variation. In r²SCAN the spin moments within atomic spheres are Zr −0.04, Co 1.49, Ni 0.61 μB.", "The crystal and its order are cubic, so to second order in the coupling no direction is favoured. The fourth-order constant that is left isn't calculated. In a metal it is usually some hundredths of a MJ/m³, but can be much more where an atom has a large orbital moment."]}, "run_times": {"this_property": ["r²SCAN single point with force-theorem magnetic anisotropy (4 atoms, 9×9×9 k-mesh, spin-polarised): 31 s on 4 vCPUs (Intel Xeon)."]}}